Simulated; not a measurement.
{"formula": "TaCoAl2", "space_group": "P4/mmm", "property": "plasma frequency and Fermi velocity", "method": {"name": "r²SCAN", "program": "The DFT code and BoltzTraP2 26.3.1", "known_error": "In our tests on 28 metals, its plasma frequencies missed the measured ones by 13% in the median and were mostly too high, most of all in the magnets Fe and FeSn, at 1.7 and 2.6 times the measured."}, "notes": ["BoltzTraP2 interpolated the bands from 200 irreducible k-points. The sums over the Fermi surface are at 300 K, without spin–orbit coupling. The plasma frequency is Drude's, unscreened. All electrons are taken to have one mean free path λ, which isn't calculated. Correlations that make electrons heavier are left out.", "These are the figures of the magnetic order that is given, and can change much with that order.", "The remaining notes are on the crystal's structure and ground state.", "r²SCAN puts the magnetic metals Cr, Fe and Co too low in energy beside many of their compounds, so one that has been made can seem unstable, most of all where that element is among its competing phases.", "r²SCAN can give a metal moments that are too large, or that the real one lacks, and can choose the wrong order."], "structure": {"cell": {"a": 2.856, "c": 6.809}, "sites": [["Ta", "1a", 0, 0, 0], ["Co", "1b", 0, 0, 0.5], ["Al", "2h", 0.5, 0.5, 0.2979]], "relaxed_in": "r²SCAN", "starting_structure": "a calculated one from the Alexandria database"}, "values": {"plasma_frequency_eV": 4.06, "rms_fermi_velocity_1e5_m_per_s": 4.31, "resistivity_times_mean_free_path_1e-16_ohm_m2": 14.6, "lowest_plasma_frequency_eV": 2.82, "highest_plasma_frequency_eV": 4.56, "resistivity_times_mean_free_path_along_best_axis_1e-16_ohm_m2": 11.7, "resistivity_times_mean_free_path_along_worst_axis_1e-16_ohm_m2": 28.6}, "ground_state": {"method": "r²SCAN", "program": "dft", "energy_above_hull_meV_per_atom": 42, "magnetic_order": "antiferromagnetic"}, "notes_on_the_results": {"notes": ["The plasma frequency is 4.56 eV in the ab plane and 2.82 along c, with a root mean square of 4.06. On their own k-mesh, these sums have 0.47 states per eV and atom at the Fermi level.", "The resistivity times λ is 11.7 × 10⁻¹⁶ Ω m² in the ab plane and 28.6 along c, with a harmonic mean of 14.6."]}, "run_times": {"this_property": ["r²SCAN single point with band energies, 3 runs (8 atoms, 2,304 k-points, spin-polarised): from 17 s (bands at 84 k-points) to 21 s (bands at 200 k-points) on 16 vCPUs (AMD EPYC), summing to 57 s.", "BoltzTraP2, band interpolation and Boltzmann transport, 2 runs (8 atoms, 10 bands): 10 s (200 irreducible k-points) and 11 s (84 irreducible k-points) on 4 vCPUs (AMD EPYC).", "Together these used 17 vCPU-minutes."]}}